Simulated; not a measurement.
{"formula": "CaMg9Zn2", "space_group": "I4_1/amd", "property": "relaxed structure and formation energy", "method": {"name": "r²SCAN", "program": "dft", "known_error": "On alloys and other crystals with few anions or none in our tests, it missed measured formation enthalpies by 0.05 eV per atom and volumes by 1.5% on average. Its competing phases and elements may have used any of our builds. Put on one zero, their energies agreed within 0.13 meV per atom in nine of ten, but about one magnetic run in fifty ended in another state."}, "notes": ["A learned potential took the relaxation's first steps, and DFT finished it. No distortion of lower symmetry was looked for, except any that an order of spins or orbitals brings, so the crystal may be unstable against one.", "The hull is built from a list of measured and predicted phases of these elements, in the same method. Most of those were relaxed by a learned potential and then loosely by DFT, which in a few left the potential's cell as it was.", "The states at the Fermi level are averaged over about 0.1 eV.", "A label such as Mg1 counts that element's sites, in the structure's order.", "The formation energy is relative to fcc Ca, hcp Mg and hcp Zn.", "Our list of phases has no other structure of this formula, so none was compared."], "values": {"formation_energy_eV_per_atom": -0.071, "energy_above_hull_meV_per_atom": 11, "cohesive_energy_eV_per_atom": 1.77, "band_gap_eV": 0.0, "states_at_fermi_level_per_eV_per_atom": 0.33, "unenhanced_sommerfeld_coefficient_mJ_per_K2_per_mol_of_atoms": 0.79, "density_g_per_cm3": 2.39, "volume_Å3_per_atom": 22.52, "magnetic_order": "none", "dimensions_of_bonding": 3, "is_polar": false, "nearest_neighbours_Å": {"Mg–Zn": 2.85, "Mg–Mg": 2.94, "Ca–Mg": 3.65}, "neighbours": {"Ca": "18 Mg (8 at 3.65, 2 at 3.77 and 8 at 3.93 Å)", "Mg1": "8 Mg at 3.13 Å, 4 Zn at 3.14 Å and 2 Ca at 3.77 Å", "Mg2": "2 Zn at 2.85 and 2.86 Å, 8 Mg at 2.94 to 3.19 Å and 2 Ca at 3.65 and 3.93 Å", "Zn": "10 Mg (4 at 2.85, 4 at 2.86 and 2 at 3.14 Å)"}, "lowest_mixture_of_other_formulas": [{"formula": "Mg", "share_of_atoms": 0.604}, {"formula": "CaMg2Zn", "space_group": "Cmcm", "share_of_atoms": 0.25, "formation_energy_eV_per_atom": -0.175, "structure_is_from": "OQMD"}, {"formula": "CaMgZn5", "space_group": "Pnma", "share_of_atoms": 0.146, "formation_energy_eV_per_atom": -0.263, "structure_is_from": "Alexandria"}], "energy_above_that_mixture_meV_per_atom": 11}, "structure": {"origin_choice": 2, "cell": {"a": 11.966, "c": 7.55}, "sites": [["Ca", "4a", 0, 0.75, 0.125], ["Mg", "4b", 0, 0.25, 0.375], ["Mg", "32i", 0.1229, 0.0518, 0.1866], ["Zn", "8d", 0, 0, 0.5]], "relaxed_in": "r²SCAN", "before_relaxation": {"source": "a calculated one from the Alexandria database", "space_group": "I4_1/amd", "origin_choice": 2, "cell": {"a": 11.988, "c": 7.637}, "sites": [["Ca", "4a", 0, 0.75, 0.125], ["Mg", "4b", 0, 0.25, 0.375], ["Mg", "32i", 0.1229, 0.051, 0.1853], ["Zn", "8d", 0, 0, 0.5]]}}, "notes_on_the_results": {"notes": ["The relaxed crystal is itself among the listed phases, one from Alexandria.", "No moments survive from a start with parallel spins."]}, "run_times": {"relaxation_and_ground_state": ["The learned potential PET-MAD, first guess at the structure, which DFT may not use (24 atoms): 11 s on 4 vCPUs (Intel Xeon).", "r²SCAN single point, 2 runs (24 atoms): 24 s (81 k-points, light settings) and 44 s (3×3×3 k-mesh, spin-polarised) on 4 vCPUs (Intel Xeon).", "r²SCAN single point (24 atoms, 81 k-points, spin-polarised, light settings): 22 s on 16 vCPUs (Intel Xeon).", "r²SCAN relaxation, 2 runs (24 atoms): 16 s (96 k-points, 6 steps) and 20 s (180 k-points, 3 steps) on 16 vCPUs (Intel Xeon).", "r²SCAN single point with band energies (24 atoms, 96 k-points, bands at 51 k-points): 21 s on 16 vCPUs (Intel Xeon).", "Together these used 26 vCPU-minutes."]}}